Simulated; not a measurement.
{"formula": "BiOCl", "space_group": "P4/nmm", "property": "the optical frequencies, with the atoms that move in each", "method": {"name": "lattice dynamics at Γ, starting from the crystal as relaxed in MS2", "program": "VASP 6.6.1", "run_in": "MS2", "as_run": ["VASP calculated the vibrations at Γ from displacements in MS2, for the relaxed crystal."], "in_general": "The harmonic frequencies at the zone centre of the primitive cell are calculated in the ground state's own method and magnetic order, for a metal or an insulator. They leave out the longitudinal shift, anharmonicity and the rest of the zone, so they can't show that a crystal is stable. Against 15 or more crystals' measurements, r²SCAN's and HSE06's highest frequency was typically 2 or 3% off, more if soft. Our DFT code gives the force constants, or VASP the forces on displaced atoms, from which our own scripts take them. The scripts impose the crystal's symmetry and the acoustic sum rule, and find the modes."}, "notes": ["VASP calculated the vibrations at Γ from displacements in MS2, for the relaxed crystal."], "values": {"lowest_optical_vibration_at_Γ_in_cm⁻¹": 68, "highest_vibration_at_Γ_without_the_longitudinal_shift_in_cm⁻¹": 483}, "structure": {"origin_choice": 2, "cell": {"a": 3.881, "c": 7.56}, "sites": [["Bi", "2c", 0.25, 0.25, 0.1665], ["O", "2a", 0.75, 0.25, 0], ["Cl", "2c", 0.25, 0.25, 0.656]], "relaxed_in": "MS2", "starting_structure": "a measured one from the Crystallography Open Database"}, "notes_on_the_results": {"notes": ["Optical vibrations at Γ in cm⁻¹, each with the element that has the largest share of its kinetic energy: 68 (×2, 100% Bi), 86 (×2, 80% Cl), 133 (85% Cl), 136 (×2, 100% Cl), 141 (70% Bi), 195 (70% Cl), 291 (×2, 91% O), 397 (100% O), 445 (×2, 100% O), 483 (94% O). In a polar crystal these are the transverse frequencies.", "Each element's frequency in cm⁻¹, if one of its atoms moved in every primitive cell, all in step, with the other atoms held, as a root mean square over sites and directions: Bi 96, O 393 and Cl 137. That leaves out the forces between an atom and its own copies, the nearest 3.9 Å away, so an atom that moved alone could be far faster. The root mean square of all the frequencies at Γ, with the three acoustic ones as zero, is 246 cm⁻¹."]}, "run_times": {"this_calculation": ["VASP, MS2 forces in one displaced cell for Γ phonons, 12 runs (6 atoms, 72 k-points): 31 to 49 s each on 16 vCPUs, summing to 8.2 min."]}}